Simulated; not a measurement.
{"series": "Wet etching of SiH₂(CH₃)–H, with 3 further water molecules", "what_changes": "the etchant", "about": "These values are gathered from the members' own records, and the series may have further members that aren't given here. A pair of members is compared in the methods that have both. The methods disagree on it if two put it in opposite orders, each by more than any stated margin, and it's otherwise too close to tell if one is within that margin. Signs are counted likewise. A percentage is null where the mean size is within the margin. Agreement between methods doesn't show that they're right.", "quantities": [{"quantity": "the free-energy barrier at 25 °C, in kJ/mol, as the largest rise from the separate reactants, their complex or an intermediate", "methods_and_checks": ["Each cluster is a free molecule, whose name gives the bond that breaks after a dash, or as atoms 1 and 2 of its SMILES, and one step's rate isn't a film's etch rate. The functionals' values are def2-TZVPD single points by PySCF 2.15.1, in SMD water unless another continuum is named, on B3LYP-D4's structures, which a learned potential proposed, and with B3LYP-D4's vibrations. Any CCSD(T) is Psi4 1.11's DLPNO, with MP2's correction to the basis limit and ωB97M-V's solvation. The separate reactants are the cluster alone, and the etchant with its waters, each at 1 mol/L but for water, which is pure. Every method's barrier is along the path whose top is the lowest found by ωB97M-V, though it may start from a minimum beside that path, and every method's highest free energy is on that same path, which needn't be the lowest by the other methods. These calculations missed their check against measurements. ωB97M-V's barriers are 13 kJ/mol (17%) off on average for molecules in water, and order 49 of 53 clearly different pairs rightly, but its differences are about as far off as the measured ones are large. Against films' etch rates it's 27 kJ/mol (30%) off for Si, Ge and their compounds, and 44 (54%) too low for metals' oxides. It orders only 24 of 35 clear pairs of films rightly, and wrongly makes nitride faster than silica in dilute HF, and Ge slower than Si in H₂O₂.", {"for": ["OH⁻"], "about": "Water's own path also runs in such a bath, so a barrier above water's doesn't mean that this etchant slows the step."}, {"for": ["H₂O₂, as an oxidant", "HO₂⁻, as an oxidant", "peracetic acid, as an oxidant"], "about": "In our oxidations by peroxides, ωB97M-V is on average 14 kJ/mol (about 12% of the barrier) above CCSD(T) at 100 highest saddles whose O–O is over 1.7 Å, by up to 49, but on average level with it at 292 shorter ones. So a barrier with a long O–O is probably too high, and its choice between two mechanisms with unlike O–O lengths is unreliable."}, {"for": ["H₂O₂, as an oxidant", "HO₂⁻, as an oxidant", "peracetic acid, as an oxidant"], "about": "The products' complex is the lowest oxidised form that was found, which may lie further steps beyond the last saddle."}], "members": [{"member": "water", "note": "Direct.", "ωB97M-V": 138.8, "PBE0-D3(BJ)": 126.9, "r²SCAN-D4": 118.4, "LC-ωPBE-D3(BJ)": 135.6, "CCSD(T)": 153.2, "ωB97M-V in C-PCM": 145.4}, {"member": "OH⁻", "note": "Associative.", "ωB97M-V": 63.6, "PBE0-D3(BJ)": 66.1, "r²SCAN-D4": 61.6, "LC-ωPBE-D3(BJ)": 71.6, "CCSD(T)": 72.1, "ωB97M-V in C-PCM": 61.3}, {"member": "HF", "note": "Direct.", "ωB97M-V": 97.6, "PBE0-D3(BJ)": 93.6, "r²SCAN-D4": 85.8, "LC-ωPBE-D3(BJ)": 97.9, "CCSD(T)": 110.2, "ωB97M-V in C-PCM": 106.3}, {"member": "F⁻", "note": "Associative.", "ωB97M-V": 108.9, "PBE0-D3(BJ)": 101.5, "r²SCAN-D4": 90.6, "LC-ωPBE-D3(BJ)": 113.7, "CCSD(T)": 116.3, "ωB97M-V in C-PCM": 105.8}, {"member": "HF₂⁻", "note": "Associative.", "ωB97M-V": 89.9, "PBE0-D3(BJ)": 90.2, "r²SCAN-D4": 85.9, "LC-ωPBE-D3(BJ)": 93.9, "CCSD(T)": 100.2, "ωB97M-V in C-PCM": 83.5}, {"member": "H₂O₂, as an oxidant", "note": "Oxidation in one step.", "ωB97M-V": 143.8, "PBE0-D3(BJ)": 132.9, "r²SCAN-D4": 104.9, "LC-ωPBE-D3(BJ)": 162.2, "CCSD(T)": 147.5, "ωB97M-V in C-PCM": 146.5}, {"member": "HO₂⁻, as an oxidant", "note": "Oxidation in several steps.", "ωB97M-V": 101.0, "PBE0-D3(BJ)": 86.9, "r²SCAN-D4": 56.5, "LC-ωPBE-D3(BJ)": 124.1, "CCSD(T)": 88.9, "ωB97M-V in C-PCM": 94.0}, {"member": "peracetic acid, as an oxidant", "note": "Oxidation in several steps.", "ωB97M-V": 141.8, "LC-ωPBE-D3(BJ)": 157.3, "ωB97M-V in C-PCM": 155.4}]}, {"quantity": "the path's highest free energy above the separate reactants at 25 °C, in kJ/mol", "methods_and_checks": ["Each cluster is a free molecule, whose name gives the bond that breaks after a dash, or as atoms 1 and 2 of its SMILES, and one step's rate isn't a film's etch rate. The functionals' values are def2-TZVPD single points by PySCF 2.15.1, in SMD water unless another continuum is named, on B3LYP-D4's structures, which a learned potential proposed, and with B3LYP-D4's vibrations. Any CCSD(T) is Psi4 1.11's DLPNO, with MP2's correction to the basis limit and ωB97M-V's solvation. The separate reactants are the cluster alone, and the etchant with its waters, each at 1 mol/L but for water, which is pure. Every method's barrier is along the path whose top is the lowest found by ωB97M-V, though it may start from a minimum beside that path, and every method's highest free energy is on that same path, which needn't be the lowest by the other methods. These calculations missed their check against measurements. ωB97M-V's barriers are 13 kJ/mol (17%) off on average for molecules in water, and order 49 of 53 clearly different pairs rightly, but its differences are about as far off as the measured ones are large. Against films' etch rates it's 27 kJ/mol (30%) off for Si, Ge and their compounds, and 44 (54%) too low for metals' oxides. It orders only 24 of 35 clear pairs of films rightly, and wrongly makes nitride faster than silica in dilute HF, and Ge slower than Si in H₂O₂.", {"for": ["OH⁻"], "about": "Water's own path also runs in such a bath, so a barrier above water's doesn't mean that this etchant slows the step."}, {"for": ["H₂O₂, as an oxidant", "HO₂⁻, as an oxidant", "peracetic acid, as an oxidant"], "about": "In our oxidations by peroxides, ωB97M-V is on average 14 kJ/mol (about 12% of the barrier) above CCSD(T) at 100 highest saddles whose O–O is over 1.7 Å, by up to 49, but on average level with it at 292 shorter ones. So a barrier with a long O–O is probably too high, and its choice between two mechanisms with unlike O–O lengths is unreliable."}, {"for": ["H₂O₂, as an oxidant", "HO₂⁻, as an oxidant", "peracetic acid, as an oxidant"], "about": "The products' complex is the lowest oxidised form that was found, which may lie further steps beyond the last saddle."}], "members": [{"member": "water", "ωB97M-V": 138.8, "PBE0-D3(BJ)": 126.9, "r²SCAN-D4": 118.4, "LC-ωPBE-D3(BJ)": 135.6, "CCSD(T)": 153.2, "ωB97M-V in C-PCM": 145.4}, {"member": "OH⁻", "ωB97M-V": 63.6, "PBE0-D3(BJ)": 66.1, "r²SCAN-D4": 61.6, "LC-ωPBE-D3(BJ)": 71.6, "CCSD(T)": 72.1, "ωB97M-V in C-PCM": 61.3}, {"member": "HF", "ωB97M-V": 97.6, "PBE0-D3(BJ)": 93.6, "r²SCAN-D4": 85.8, "LC-ωPBE-D3(BJ)": 97.9, "CCSD(T)": 110.2, "ωB97M-V in C-PCM": 106.3}, {"member": "F⁻", "ωB97M-V": 108.9, "PBE0-D3(BJ)": 101.5, "r²SCAN-D4": 90.6, "LC-ωPBE-D3(BJ)": 113.7, "CCSD(T)": 116.3, "ωB97M-V in C-PCM": 105.8}, {"member": "HF₂⁻", "ωB97M-V": 89.9, "PBE0-D3(BJ)": 90.2, "r²SCAN-D4": 85.9, "LC-ωPBE-D3(BJ)": 93.9, "CCSD(T)": 100.2, "ωB97M-V in C-PCM": 83.5}, {"member": "H₂O₂, as an oxidant", "ωB97M-V": 143.8, "PBE0-D3(BJ)": 132.9, "r²SCAN-D4": 104.9, "LC-ωPBE-D3(BJ)": 162.2, "CCSD(T)": 147.5, "ωB97M-V in C-PCM": 146.5}, {"member": "HO₂⁻, as an oxidant", "ωB97M-V": 101.0, "PBE0-D3(BJ)": 86.9, "r²SCAN-D4": 56.5, "LC-ωPBE-D3(BJ)": 124.1, "CCSD(T)": 88.9, "ωB97M-V in C-PCM": 94.0}, {"member": "peracetic acid, as an oxidant", "ωB97M-V": 141.8, "LC-ωPBE-D3(BJ)": 157.3, "ωB97M-V in C-PCM": 155.4}]}, {"quantity": "the free energy of the whole reaction with the neutral reagent, between separate molecules with no explicit water at 25 °C, in kJ/mol", "methods_and_checks": ["Each cluster is a free molecule, whose name gives the bond that breaks after a dash, or as atoms 1 and 2 of its SMILES, and one step's rate isn't a film's etch rate. The functionals' values are def2-TZVPD single points by PySCF 2.15.1, in SMD water unless another continuum is named, on B3LYP-D4's structures, which a learned potential proposed, and with B3LYP-D4's vibrations. Any CCSD(T) is Psi4 1.11's DLPNO, with MP2's correction to the basis limit and ωB97M-V's solvation. The separate reactants are the cluster alone, and the etchant with its waters, each at 1 mol/L but for water, which is pure.", "Against eight measured equilibria, ωB97M-V's net reactions are 28 kJ/mol (109%) too favourable for the four in which HF replaces a borate's OH, and 6 (47%) off on average for the rest.", {"for": ["HF"], "about": "Against the NBS tables (Wagman et al., J. Phys. Chem. Ref. Data 11, Suppl. 2, 1982), ωB97M-V in SMD hydrates a lone HF 14 kJ/mol (43%) too weakly, and a water 4 kJ/mol (16%) too strongly, which by itself makes the side with HF too high."}], "members": [{"member": "water", "ωB97M-V": -65.9, "PBE0-D3(BJ)": -58.2, "r²SCAN-D4": -70.1, "LC-ωPBE-D3(BJ)": -61.5, "CCSD(T)": -64.5, "ωB97M-V in C-PCM": -73.0}, {"member": "HF", "ωB97M-V": -102.1, "PBE0-D3(BJ)": -92.7, "r²SCAN-D4": -107.4, "LC-ωPBE-D3(BJ)": -97.0, "CCSD(T)": -100.7, "ωB97M-V in C-PCM": -106.3}, {"member": "H₂O₂, as an oxidant", "ωB97M-V": -423.4, "PBE0-D3(BJ)": -416.5, "r²SCAN-D4": -419.3, "LC-ωPBE-D3(BJ)": -423.5, "CCSD(T)": -434.9, "ωB97M-V in C-PCM": -420.6}, {"member": "peracetic acid, as an oxidant", "ωB97M-V": -426.7, "PBE0-D3(BJ)": -417.5, "r²SCAN-D4": -413.1, "LC-ωPBE-D3(BJ)": -427.9, "CCSD(T)": -435.5, "ωB97M-V in C-PCM": -422.0}], "agreement": {"margin": 4.0, "all methods": {"on_each_member's_sign": {"agree": 4, "disagree": 0}, "on_each_pair's_order": {"agree": 5, "disagree": 1}}, "PBE0-D3(BJ) against ωB97M-V": {"on_each_member's_sign": {"agree": 4, "disagree": 0}, "on_each_pair's_order": {"agree": 5, "disagree": 0, "too_close_to_tell": 1}, "mean_difference": 8.3, "mean_absolute_difference_as_percent_of_the_mean_size": 3.3, "mean_absolute_difference_in_changes_between_members_as_percent_of_their_mean_size": 0.6}, "r²SCAN-D4 against ωB97M-V": {"on_each_member's_sign": {"agree": 4, "disagree": 0}, "on_each_pair's_order": {"agree": 5, "disagree": 0, "too_close_to_tell": 1}, "mean_difference": 2.05, "mean_absolute_difference_as_percent_of_the_mean_size": 2.7, "mean_absolute_difference_in_changes_between_members_as_percent_of_their_mean_size": 4.6}, "LC-ωPBE-D3(BJ) against ωB97M-V": {"on_each_member's_sign": {"agree": 4, "disagree": 0}, "on_each_pair's_order": {"agree": 5, "disagree": 0, "too_close_to_tell": 1}, "mean_difference": 2.05, "mean_absolute_difference_as_percent_of_the_mean_size": 1.1, "mean_absolute_difference_in_changes_between_members_as_percent_of_their_mean_size": 1.7}, "CCSD(T) against ωB97M-V": {"on_each_member's_sign": {"agree": 4, "disagree": 0}, "on_each_pair's_order": {"agree": 5, "disagree": 0, "too_close_to_tell": 1}, "mean_difference": -4.38, "mean_absolute_difference_as_percent_of_the_mean_size": 2.3, "mean_absolute_difference_in_changes_between_members_as_percent_of_their_mean_size": 3.5}, "ωB97M-V in C-PCM against ωB97M-V": {"on_each_member's_sign": {"agree": 4, "disagree": 0}, "on_each_pair's_order": {"agree": 5, "disagree": 0, "too_close_to_tell": 1}, "mean_difference": -0.95, "mean_absolute_difference_as_percent_of_the_mean_size": 1.8, "mean_absolute_difference_in_changes_between_members_as_percent_of_their_mean_size": 3.0}}}]}